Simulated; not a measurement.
{"what": "The passage of one Ti atom through monolayer h-BN with a four-atom hole (one B and its three neighbours).", "series": ["Metals through monolayer h-BN with a four-atom hole (one B and its three neighbours) (the metal changes)", "Ti through openings in monolayer h-BN (the opening changes)"], "method": "Plane-wave PAW DFT in our DFT code, with a smooth cutoff about 510 eV, Gaussian smearing of 0.01 eV, a dipole correction and a search for lower electronic states at each minimum and top. Structures, and every value that names no other method, are from r²SCAN+rVV10 on Γ alone, at its own lattice constant. The values of HSE06+rVV10, rev-vdW-DF2, RPBE are single points at those structures, and not their own minima or saddles. HSE06's rVV10 has our DFT code's own fitted damping. RPBE has no dispersion. The periodic cell is neutral, with one guest, and the sheet free-standing, with no substrate, metal film or field. Energies are static, with no zero-point or thermal terms, and with collinear spin and no spin–orbit coupling.", "search": "The learned potential PET-MAD-S 1.6 proposed the structures: it dropped the atom on up to ten spots of each face (or of one, where they're alike) and put it at 16 random places in the sheet, all within 3.1 Å of the defect's middle. The minima and tops given here were then relaxed in r²SCAN+rVV10, with every atom free and the cell fixed, the tops by a climbing elastic band. The atom was also dropped into the widest channel in r²SCAN+rVV10 itself. The path is the lowest over all those hops, which may be joined through copies by symmetry. Hops that looked far lower than the highest weren't climbed. No path was tried on which the atom stays behind in place of one of the sheet's, so a lower route may exist.", "lab_check": "The barriers are unchecked, as we found no measured one for a metal's passage through a known opening. Against related measurements, mostly on supported sheets or bulk crystals, r²SCAN+rVV10 missed two of our marks. Taking a top under the free atom's energy plus 0.3 eV as passable, it gave 4 of 5 reported outcomes (3 of them inferred with DFT's help), but not the only one that was blocked, Au at bilayer silica. For K on graphene it gave a binding 46% (0.46 eV) stronger, and a height just over 7% lower, than those on graphite, against marks of 25% and 7%. It met our marks on 6 bond lengths in graphene's holes (1.2% off on average; 4 are EXAFS fits of N-doped carbon powders) and on adatoms' sites and magnetism (5 of 6 right, but not Co's site).", "known_errors": "The search can miss a lower path or minimum. A second one, with other random starts and twice the effort, moved 5 of 58 random cases' barriers by over 0.1 eV: one down by 0.4 eV (53%), and four up by 8 to 14%. Another learned potential led DFT to a barrier over 0.1 eV lower in 2 of 27 (by 4 to 5%), and to such a deeper minimum in 1 of 28 (by 7% of its binding). Cells about twice as large moved 10 barriers by 0.05 eV on average (1.5% of their mean, but 45% of the smallest), and their binding energies by up to 7%, though the cases that depend most on the k-mesh weren't among them. In 4 cases VASP, on the same structures, differed by up to 0.02 eV in the barrier (at most 8%) and up to 0.13 eV in the binding energy (29% of that one).", "definitions": "A minimum counts if the guest has pulled none of the sheet's atoms from its place and lies within 3.9 Å of the defect's axis, or else only where no other was found. A landing is the lowest such one that an atom dropped from that side relaxed into, which can lie within the sheet, or at which the proposed paths stopped at over 0.5 Å from the middle on that side, if the way from there has the same top. A barrier is the path's top over that landing, so it leaves out the energy to get away again afterwards. The binding energy is the free atom's and the empty sheet's, less that of the deepest minimum that counts, which needn't lie on the path. A height is over the sheet's middle plane, as that lies about the atom. The solid metal is hcp Ti.", "doubts": ["Some of these results are doubtful; see the notes after them."], "empty_sheet": {"cell": "B35N33", "unstrained_lattice_constant_A": 2.499, "faces_are_alike": true, "widest_straight_channel_radius_to_the_nuclei_A": 2.35, "buckling_A": 0.0, "cell_moment_muB": {"r²SCAN+rVV10": 0.0, "HSE06+rVV10": 0.0, "rev-vdW-DF2": 0.0, "RPBE": 0.0}, "highest_filled_and_lowest_empty_level_from_the_upper_vacuum_eV": {"r²SCAN+rVV10": [-6.24, -2.05], "HSE06+rVV10": [-6.78, -1.82]}, "about": "This is the lowest form that was found from starts near the plain cut. One whose atoms have hopped to other sites could be lower.", "largest_move_as_the_opening_relaxed_A": 0.27}, "free_atom_moment_muB": {"r²SCAN+rVV10": 4.0, "HSE06+rVV10": 2.0, "rev-vdW-DF2": 3.47, "RPBE": 3.67}, "outcome": "A negative barrier means that those single points put the top's structure under the landing's, so that they show no barrier at that structure. In r²SCAN+rVV10 the opening holds the atom 1.9 eV more tightly than the perfect sheet does, so getting away costs more than passing.", "energies": {"barrier_from_above_eV": {"r²SCAN+rVV10": 0.04, "HSE06+rVV10": 0.06, "rev-vdW-DF2": -0.07, "RPBE": -0.07}, "binding_energy_eV": {"r²SCAN+rVV10": 2.74, "HSE06+rVV10": 2.44, "rev-vdW-DF2": 3.06, "RPBE": 2.46}, "top_over_the_free_atom_eV": {"r²SCAN+rVV10": -2.7, "HSE06+rVV10": -2.38, "rev-vdW-DF2": -3.13, "RPBE": -2.54}, "deepest_minimum_over_the_solid_metal_eV": {"r²SCAN+rVV10": 2.14}, "top_over_the_solid_metal_eV": {"r²SCAN+rVV10": 2.18}, "deepest_minimum_over_an_adatom_on_the_perfect_sheet_eV": {"r²SCAN+rVV10": -1.9, "HSE06+rVV10": -1.74, "rev-vdW-DF2": -2.15, "RPBE": -2.09}, "top_over_an_adatom_on_the_perfect_sheet_eV": {"r²SCAN+rVV10": -1.86, "HSE06+rVV10": -1.69, "rev-vdW-DF2": -2.22, "RPBE": -2.17}}, "agreement": {"barrier_from_above": "The 4 functionals span 0.13 eV, and differ in sign.", "binding_energy": "The 4 functionals span 0.62 eV (23% of r²SCAN+rVV10's value), and agree on the sign.", "top_over_the_free_atom": "The 4 functionals span 0.75 eV (28% of r²SCAN+rVV10's value), and agree on the sign."}, "landing_from_above": {"height_A": 0.44, "nearest_neighbours_A": {"B": [2.35, 2.35, 2.42, 2.42, 2.47, 2.47]}, "guest_hirshfeld_moment_muB": 1.75, "guest_bader_charge_e": 1.12, "largest_move_of_a_sheet_atom_A": 0.07, "cell_moment_muB": {"r²SCAN+rVV10": 2.0, "HSE06+rVV10": 2.0, "rev-vdW-DF2": 2.0, "RPBE": 2.0}, "highest_filled_and_lowest_empty_level_from_the_upper_vacuum_eV": {"r²SCAN+rVV10": [-3.23, -2.6], "HSE06+rVV10": [-3.37, -2.35]}}, "top_of_the_path": {"height_A": -0.29, "nearest_neighbours_A": {"B": [2.34, 2.34, 2.39, 2.39, 2.43, 2.43]}, "guest_hirshfeld_moment_muB": 1.68, "guest_bader_charge_e": 1.22, "largest_move_of_a_sheet_atom_A": 0.05, "cell_moment_muB": {"r²SCAN+rVV10": 0.0, "HSE06+rVV10": 2.0, "rev-vdW-DF2": 0.0, "RPBE": 0.0}, "highest_filled_and_lowest_empty_level_from_the_upper_vacuum_eV": {"r²SCAN+rVV10": [-3.63, -2.51], "HSE06+rVV10": [-3.47, -2.57]}, "energy_of_bending_the_sheet_alone_eV": 0.12}, "path": {"about": "From above to below, in r²SCAN+rVV10. Energies count from the landing from above, and the images' include the smearing's entropy.", "steps": [{"minimum_eV": 0.0, "height_A": 0.44, "nearest_neighbours_A": {"B": [2.35, 2.35, 2.42, 2.42, 2.47, 2.47]}}, {"hop": "climbed", "top_eV": 0.04, "images_height_A": [0.44, 0.17, 0.01, -0.29, -0.44], "images_eV": [0.0, 0.02, 0.02, 0.04, 0.0], "images_cell_moment_muB": [2.0, 0.0, 0.0, 2.0, 2.0]}, {"minimum_eV": 0.0, "height_A": -0.44, "nearest_neighbours_A": {"B": [2.35, 2.35, 2.42, 2.42, 2.47, 2.47]}}], "crosses_this_far_from_the_axis_A": 0.0}, "structures": {"about": "Cartesian positions in Å, from r²SCAN+rVV10, of the guest and of 24 of the sheet's atoms about its way.", "cell": [[14.996, 0.0, 0.0], [-7.498, 12.987, 0.0], [0.0, 0.0, 14.0]], "empty": ["B -1.00 2.13 0.00", "N -1.22 3.57 0.00", "B 2.49 -4.29 0.00", "B 1.34 -1.93 0.00", "N 2.48 -2.84 0.00", "B 2.34 -0.19 0.00", "N 3.70 -0.73 0.00", "B 1.00 2.13 0.00", "N 2.26 1.31 0.00", "B 0.00 4.34 0.00", "N 1.22 3.57 0.00", "B 3.76 -2.17 0.00", "B 4.96 -0.01 0.00", "B 3.61 2.09 0.00", "B 2.47 4.30 0.00", "N -3.70 -0.73 0.00", "B -3.76 -2.17 0.00", "N -2.48 -2.84 0.00", "B -2.34 -0.19 0.00", "B -3.61 2.09 0.00", "N -2.26 1.31 0.00", "B 0.00 -4.17 0.00", "B -1.34 -1.93 0.00", "N 0.00 -2.61 0.00"], "landing_from_above": ["Ti 0.05 -0.03 0.43", "B -1.04 2.14 -0.05", "N -1.22 3.58 -0.05", "B 2.50 -4.28 -0.01", "B 1.38 -1.91 -0.04", "N 2.51 -2.84 -0.05", "B 2.35 -0.24 -0.03", "N 3.72 -0.75 -0.04", "B 1.04 2.14 0.00", "N 2.26 1.30 0.03", "B 0.00 4.34 -0.04", "N 1.21 3.58 -0.01", "B 3.78 -2.18 -0.05", "B 4.96 -0.02 -0.01", "B 3.62 2.08 0.05", "B 2.47 4.30 0.01", "N -3.71 -0.73 -0.05", "B -3.76 -2.17 -0.03", "N -2.50 -2.84 -0.01", "B -2.37 -0.17 -0.05", "B -3.65 2.10 0.06", "N -2.30 1.33 0.03", "B 0.01 -4.18 0.05", "B -1.33 -1.97 0.00", "N 0.00 -2.61 0.03"], "top_of_the_path": ["Ti 0.04 -0.02 -0.27", "B -1.02 2.14 0.04", "N -1.21 3.58 0.04", "B 2.49 -4.28 0.01", "B 1.37 -1.93 0.03", "N 2.51 -2.84 0.04", "B 2.35 -0.22 0.03", "N 3.72 -0.75 0.04", "B 1.02 2.14 0.01", "N 2.25 1.30 -0.02", "B 0.00 4.35 0.03", "N 1.21 3.59 0.01", "B 3.78 -2.18 0.05", "B 4.96 -0.02 0.01", "B 3.62 2.08 -0.05", "B 2.47 4.30 -0.01", "N -3.71 -0.74 0.04", "B -3.77 -2.17 0.03", "N -2.50 -2.84 0.01", "B -2.37 -0.19 0.04", "B -3.63 2.10 -0.05", "N -2.28 1.32 -0.02", "B 0.00 -4.17 -0.05", "B -1.35 -1.95 0.01", "N 0.00 -2.60 -0.02"]}, "notes_on_the_results": {"doubts": ["The top is a crossing of two electronic states, and not a smooth saddle. Other functionals would put that crossing elsewhere, so their single points there are probably too low."]}, "run_times": ["relaxation with r²SCAN+rVV10 in our DFT code (2 atoms): 4 s on 8 vCPUs (AMD EPYC).", "starting structures, relaxed by the learned potential PET-MAD-S 1.6 (68 atoms): 52 s on 4 vCPUs (AMD EPYC).", "r²SCAN+rVV10 relaxations in our DFT code, with searches for lower electronic states, 22 runs (68 to 69 atoms): 28 to 548 s each on 16 vCPUs (AMD EPYC, Intel Xeon).", "a search for resting places and paths, by the learned potential PET-MAD-S 1.6 (69 atoms): 103 s on 8 vCPUs (AMD EPYC).", "r²SCAN+rVV10 climbing elastic band in our DFT code, with a search for lower electronic states at its top, 2 runs (69 atoms): 747 to 2,508 s each on 16 vCPUs (AMD EPYC, Intel Xeon).", "single points in our DFT code, with searches for lower electronic states, by r²SCAN+rVV10, rev-vdW-DF2, RPBE, 4 runs (1 to 69 atoms): 40 to 505 s each on 16 vCPUs (AMD EPYC).", "HSE06+rVV10 single point in our DFT code, started from r²SCAN+rVV10's, with searches for lower electronic states, 3 runs (68 to 69 atoms): 24 to 42 s each on one H200.", "single points in our DFT code, with searches for lower electronic states, by r²SCAN+rVV10 (68 atoms): 41 s on 16 vCPUs (AMD EPYC).", "HSE06+rVV10 single point in our DFT code, started from r²SCAN+rVV10's, with searches for lower electronic states (1 atoms): 19 s on one H100.", "r²SCAN+rVV10 single points of the free atom in our DFT code, from 2 starts of its spin, with searches for lower electronic states (1 atoms): 123 s on 8 vCPUs (AMD EPYC).", "rev-vdW-DF2 single points of the free atom in our DFT code, from 2 starts of its spin, with searches for lower electronic states (1 atoms): 105 s on 8 vCPUs (Intel Xeon).", "RPBE single points of the free atom in our DFT code, from 2 starts of its spin, with searches for lower electronic states (1 atoms): 50 s on 8 vCPUs (AMD EPYC).", "HSE06+rVV10 single points of the free atom in our DFT code, from 2 starts of its spin, with searches for lower electronic states (1 atoms): 210 s on 8 vCPUs (AMD EPYC).", "r²SCAN+rVV10 relaxation of the solid metal in our DFT code (2 atoms): 12 s on 8 vCPUs (AMD EPYC)."]}